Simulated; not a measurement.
{"material": "AlN with Mg on 12.5% of the cation sites and Hf on 12.5% of the cation sites, with the dopants confined to every second basal plane, stress-free", "wanted": "its permittivity, stiffness and piezoelectric constants", "series": ["AlN with 6 Mg on cation sites and 6 Hf on cation sites, in a cell of 48 formula units, stress-free: the dopants' arrangement changes", "AlN with n Mg on cation sites and n Hf on cation sites, in a cell of 48 formula units, with the dopants confined to every second basal plane, stress-free: the number n changes"], "method": "Plane-wave PAW DFT in our DFT code, at 0 K, in a neutral periodic cell of 48 formula units, Al36Mg6Hf6N48, with a smooth cutoff centred at 570 eV (510 in HSE06). Structures were searched with the learned potential PET-MAD, and relaxed on the forces of r²SCAN+rVV10. The cell's a and c are relaxed, and it keeps its hexagonal shape. Values in r²SCAN, PBEsol, LDA and HSE06 are each relaxed again in that functional, on its own lattice. Gaps are between the last filled and the first empty level on four k-points that include Γ, after a search for lower electronic states. Optical permittivities and Born charges are by perturbation theory, on k-points that our DFT code refines. The ions' harmonic response, the stiffness and the Berry phases are by finite differences on the k-point (¼, ¼, ¼), and in HSE06 on those four points.", "definitions": "Permittivities are relative and at fixed strain, stiffnesses are at fixed field, and piezoelectric constants are the proper ones. All are those of one domain, with no part from moving walls, hopping defects or a change of phase. Axis 3 is c, from a cation to the anion that it bonds along c, and the tensors are averaged about it. d33f = e33/C33 and e31f = e31 − e33·C13/C33 are a clamped film's, kt² = e33²/(e33² + ε₀·ε33·C33), and the sound speed is the longitudinal one at open circuit. The effective polar frequency is that at which one vibration with all the Born charges' strength would give the ions' part of the permittivity. The shifts are means along axis 3, for a field or a strain along it, and linearity is tested only there. Coordinations are Hoppe's effective ones.", "known_errors": ["Mean errors of r²SCAN+rVV10 against measurements at room temperature, with marks that were set beforehand: undoped wurtzites' stiffness, 5% on 15 values (mark 10%); undoped wurtzites' piezoelectric constants, 17% on 6 values (mark 20%); undoped wurtzites' static permittivity, 8% on 5 values (mark 15%); AlScN's stiffness, 5% on 14 values (mark 10%) and 8% on 6 changes with doping (mark 50%); AlScN's piezoelectric constants e, 10% on 11 values (mark 20%) and 22% on 2 changes with doping (mark 50%); AlScN's piezoelectric constants d, 13% on 7 values (mark 30%); d33 in wurtzite alloys other than AlScN, 57% on 4 values (mark 30%), which misses; their gain in d33, 37% on 6 changes with doping (mark 50%); AlN alloys' coupling, 36% on 7 values (mark 30%) and 65% on 2 changes with doping (mark 50%), which misses; AlN alloys' sound speed, 6% on 5 values (mark 7%) and 20% on 3 changes with doping (mark 50%); AlN alloys' static permittivity, 19% on 8 values (mark 20%); wurtzites' optical permittivity, 12% on 11 values (mark 10%) and 37% on 5 changes with doping (mark 50%), which misses.", "For AlN and its alloys alone, the sizes were off by these amounts: static permittivity −35 to +15% (9 values); constants e −13 to +24% (14 values); constants d −22 to +28% (9 values); coupling −4 to +94% (7 values); stiffness −16 to +14% (19 values); optical permittivity −6 to −3% (3 values).", "Most alloys' measured values are films' or resonators', and laboratories differ by up to about half, so that error may not all be the method's. Strained films, GaN's piezoelectric constants and hosts other than AlN, GaN and ZnO weren't checked against measurements.", "Against denser k-meshes, in three alloys, the semilocal permittivities, stiffnesses and e33 moved by 0.2% at most, and the shears' e by under 2%.", "In 8 polar cells VASP, along our DFT code's patterns of shifts, differed on average by 12.6% in the ions' part of ε33, 1.2% in e33 and 0.3% in C33.", "In 12 nitride alloys, the standard deviation between two or three quasi-random arrangements was 0 to 8% in e33, 1 to 12% in d33f and 0 to 5% in ε33."], "phases": {"wurtzite": {"static_permittivity_33": {"r²SCAN+rVV10": 10.38, "r²SCAN": 10.4, "PBEsol": 11.15, "LDA": 10.9, "HSE06": 10.4}, "static_permittivity_11": {"r²SCAN+rVV10": 8.75, "r²SCAN": 8.78, "PBEsol": 9.32, "LDA": 9.12, "HSE06": 8.69}, "optical_permittivity_33": {"r²SCAN+rVV10": 4.84, "r²SCAN": 4.82, "PBEsol": 5.31, "LDA": 5.22, "HSE06": 4.68}, "optical_permittivity_11": {"r²SCAN+rVV10": 4.67, "r²SCAN": 4.65, "PBEsol": 5.1, "LDA": 5.03, "HSE06": 4.52}, "e33_C_per_m2": {"r²SCAN+rVV10": 1.76, "r²SCAN": 1.7, "PBEsol": 1.84, "LDA": 1.92, "HSE06": 1.78}, "e31_C_per_m2": {"r²SCAN+rVV10": -0.6, "r²SCAN": -0.58, "PBEsol": -0.62, "LDA": -0.65, "HSE06": -0.6}, "e15_C_per_m2": {"r²SCAN+rVV10": -0.35, "r²SCAN": -0.33, "PBEsol": -0.37, "LDA": -0.39, "HSE06": -0.35}, "d33_pm_per_V": {"r²SCAN+rVV10": 9.0, "r²SCAN": 8.6, "PBEsol": 10.7, "LDA": 10.8, "HSE06": 9.3}, "d31_pm_per_V": {"r²SCAN+rVV10": -3.6, "r²SCAN": -3.4, "PBEsol": -4.2, "LDA": -4.3, "HSE06": -3.7}, "d15_pm_per_V": {"r²SCAN+rVV10": -3.6, "r²SCAN": -3.4, "PBEsol": -4.1, "LDA": -4.1, "HSE06": -3.5}, "d33f_pm_per_V": {"r²SCAN+rVV10": 6.07, "r²SCAN": 5.87, "PBEsol": 6.95, "LDA": 6.95, "HSE06": 6.24}, "e31f_C_per_m2": {"r²SCAN+rVV10": -1.32, "r²SCAN": -1.25, "PBEsol": -1.43, "LDA": -1.51, "HSE06": -1.34}, "thickness_coupling_kt2_percent": {"r²SCAN+rVV10": 10.4, "r²SCAN": 9.8, "PBEsol": 11.4, "LDA": 12.1, "HSE06": 10.8}, "C33_GPa": {"r²SCAN+rVV10": 289, "r²SCAN": 289, "PBEsol": 264, "LDA": 276, "HSE06": 285}, "C11_GPa": {"r²SCAN+rVV10": 332, "r²SCAN": 330, "PBEsol": 309, "LDA": 324, "HSE06": 330}, "C12_GPa": {"r²SCAN+rVV10": 135, "r²SCAN": 131, "PBEsol": 131, "LDA": 138, "HSE06": 134}, "C13_GPa": {"r²SCAN+rVV10": 118, "r²SCAN": 115, "PBEsol": 116, "LDA": 123, "HSE06": 118}, "C44_GPa": {"r²SCAN+rVV10": 98, "r²SCAN": 99, "PBEsol": 90, "LDA": 94, "HSE06": 99}, "sound_speed_along_c_km_per_s": {"r²SCAN+rVV10": 8.54, "r²SCAN": 8.53, "PBEsol": 8.23, "LDA": 8.34, "HSE06": 8.5}, "gap_eV": {"r²SCAN+rVV10": 2.89, "r²SCAN": 2.91, "PBEsol": 2.47, "LDA": 2.46, "HSE06": 3.74}, "lattice_constants_A": {"r²SCAN+rVV10": [3.194, 5.058], "r²SCAN": [3.198, 5.067], "PBEsol": [3.202, 5.062], "LDA": [3.176, 5.019], "HSE06": [3.198, 5.054]}, "what_explains_them_in_r²SCAN+rVV10": {"c_over_a": 1.584, "mean_u": 0.3845, "least_and_most_buckling_of_a_column_A": [0.4, 0.65], "volume_per_cation_site_A3": 22.34, "density_g_per_cm3": 4.429, "by_element": {"Al": {"coordination": 3.9, "bond_A": 1.904, "bader_charge_e": 2.49, "born_charge_11_33_e": [2.58, 2.71], "shift_against_N_pm_per_MV_per_cm": 0.22, "shift_against_N_pm_per_percent_of_strain": 1.0}, "Mg": {"coordination": 3.9, "bond_A": 2.025, "bader_charge_e": 1.69, "born_charge_11_33_e": [1.86, 1.93], "shift_against_N_pm_per_MV_per_cm": 0.25, "shift_against_N_pm_per_percent_of_strain": 0.94}, "Hf": {"coordination": 3.9, "bond_A": 2.028, "bader_charge_e": 2.32, "born_charge_11_33_e": [3.58, 3.93], "shift_against_N_pm_per_MV_per_cm": 0.33, "shift_against_N_pm_per_percent_of_strain": 1.73}, "N": {"coordination": 3.9, "bond_A": 1.929, "bader_charge_e": -2.37, "born_charge_11_33_e": [-2.62, -2.76]}}, "largest_shear_stress_that_the_held_shape_leaves_GPa": 0.6, "effective_polar_frequency_11_33_per_cm": [620, 560], "ions'_part_of_the_permittivity_33": {"linear": 5.54, "between fields of ±1 MV/cm": 5.54}, "with_the_ions_clamped": {"e33_C_per_m2": -0.48, "C33_GPa": 418}, "ions'_part_of_e33_C_per_m2": {"linear": 2.24, "between strains of ±0.5%": 2.24}}}}, "changes": {"from": "AlN with Mg on 12.5% of the cation sites and Hf on 12.5% of the cation sites, stress-free", "the wurtzite phase's static permittivity along c": {"r²SCAN+rVV10": -1.59, "r²SCAN": -1.53, "PBEsol": -1.73, "LDA": -1.8, "HSE06": -1.7, "methods_agree_on_the_sign": "yes"}, "the wurtzite phase's e33, in C/m²": {"r²SCAN+rVV10": -0.67, "r²SCAN": -0.64, "PBEsol": -0.7, "LDA": -0.75, "HSE06": -0.68, "methods_agree_on_the_sign": "yes"}, "the wurtzite phase's d33 with its plane clamped, in pm/V": {"r²SCAN+rVV10": -3.82, "r²SCAN": -3.58, "PBEsol": -4.47, "LDA": -4.66, "HSE06": -3.96, "methods_agree_on_the_sign": "yes"}, "the wurtzite phase's thickness coupling kt², in %": {"r²SCAN+rVV10": -8.1, "r²SCAN": -7.5, "PBEsol": -8.8, "LDA": -9.5, "HSE06": -8.2, "methods_agree_on_the_sign": "yes"}, "the wurtzite phase's C33, in GPa": {"r²SCAN+rVV10": 43, "r²SCAN": 41, "PBEsol": 42, "LDA": 46, "HSE06": 43, "methods_agree_on_the_sign": "yes"}}, "r²SCAN+rVV10_structure_of_the_wurtzite_phase": {"cell_A": [[9.582, 0.0, 0.0], [0.0, 11.064, 0.0], [0.0, 0.0, 10.116]], "fractional_positions": {"Al": "0.9891 0.0079 0.9984; 0.1597 0.2537 0.9973; 0.9970 0.1677 0.2471; 0.1575 0.4125 0.2485; 0.9928 0.0065 0.5007; 0.1586 0.2458 0.5001; 0.9979 0.1686 0.7513; 0.1607 0.4127 0.7544; 0.9906 0.6602 0.2547; 0.1614 0.9257 0.2537; 0.9898 0.4919 0.5011; 0.9931 0.6614 0.7487; 0.1632 0.9261 0.7489; 0.3341 0.1770 0.2554; 0.5080 0.4116 0.2474; 0.5068 0.2472 0.4994; 0.3323 0.1746 0.7469; 0.5058 0.4158 0.7553; 0.3328 0.6624 0.2502; 0.5056 0.9243 0.2564; 0.3324 0.6619 0.7530; 0.5048 0.9237 0.7484; 0.8295 0.2498 0.9954; 0.6674 0.1664 0.2510; 0.8338 0.4132 0.2487; 0.6742 0.0050 0.5002; 0.8334 0.2485 0.4993; 0.6697 0.1684 0.7514; 0.8323 0.4120 0.7523; 0.6705 0.4919 0.9957; 0.6767 0.6604 0.2515; 0.8325 0.9165 0.2530; 0.6769 0.4924 0.5018; 0.8336 0.7513 0.5004; 0.6757 0.6596 0.7504; 0.8352 0.9186 0.7518", "Mg": "0.9952 0.4925 0.9988; 0.5074 0.2563 0.9964; 0.3333 0.0139 0.5033; 0.3309 0.4875 0.0040; 0.6800 0.0060 0.0005; 0.8360 0.7525 0.0000", "Hf": "0.1565 0.7514 0.0008; 0.1578 0.7555 0.4972; 0.3354 0.0101 0.9931; 0.5090 0.7448 0.9995; 0.3329 0.4843 0.4869; 0.5099 0.7521 0.4994", "N": "0.9979 0.0011 0.1898; 0.1642 0.2487 0.1897; 0.9958 0.1661 0.4374; 0.1471 0.4078 0.4393; 0.9999 0.0031 0.6876; 0.1630 0.2495 0.6871; 0.9984 0.1688 0.9405; 0.1630 0.4067 0.9342; 0.9974 0.4995 0.2039; 0.1640 0.7500 0.2114; 0.9885 0.6581 0.4447; 0.1540 0.9274 0.4385; 0.9975 0.4981 0.6884; 0.1671 0.7530 0.7008; 0.0007 0.6629 0.9293; 0.1545 0.9274 0.9373; 0.3335 0.0027 0.2019; 0.5020 0.2485 0.2022; 0.3319 0.1883 0.4414; 0.5198 0.4106 0.4386; 0.3343 0.0028 0.7107; 0.5011 0.2517 0.6885; 0.3227 0.1784 0.9330; 0.5090 0.4273 0.9349; 0.3326 0.4959 0.2212; 0.5018 0.7488 0.2091; 0.3333 0.6661 0.4389; 0.5106 0.9240 0.4425; 0.3318 0.4997 0.6908; 0.5016 0.7486 0.7031; 0.3303 0.6667 0.9380; 0.5062 0.9157 0.9341; 0.6688 0.9999 0.2051; 0.8326 0.2492 0.1899; 0.6707 0.1664 0.4427; 0.8324 0.4107 0.4392; 0.6690 0.0003 0.6880; 0.8355 0.2495 0.6864; 0.6765 0.1711 0.9312; 0.8242 0.4086 0.9355; 0.6691 0.4992 0.1899; 0.8341 0.7502 0.2056; 0.6797 0.6570 0.4407; 0.8351 0.9156 0.4446; 0.6695 0.4986 0.6868; 0.8329 0.7501 0.6878; 0.6732 0.6542 0.9337; 0.8465 0.9198 0.9322"}}, "run_times": ["one phase's search with PET-MAD, and its r²SCAN+rVV10 relaxations in our DFT code, 2 runs (96 atoms): 175 to 195 s each on 8 vCPUs (Intel Xeon).", "r²SCAN+rVV10 relaxations and responses to fields and strains, for 1 phase, in our DFT code (96 atoms): 2,071 s on 16 vCPUs (Intel Xeon).", "the phases relaxed again in r²SCAN, in our DFT code, with steps from PET-MAD (96 atoms): 62 s on 8 vCPUs (Intel Xeon).", "r²SCAN relaxations and responses to fields and strains, for 1 phase, in our DFT code (96 atoms): 441 s on 16 vCPUs (AMD EPYC).", "the phases relaxed again in PBEsol, in our DFT code, with steps from PET-MAD (96 atoms): 74 s on 8 vCPUs (Intel Xeon).", "PBEsol relaxations and responses to fields and strains, for 1 phase, in our DFT code (96 atoms): 640 s on 16 vCPUs (Intel Xeon Platinum 8488C).", "the phases relaxed again in LDA, in our DFT code, with steps from PET-MAD (96 atoms): 49 s on 8 vCPUs (Intel Xeon).", "LDA relaxations and responses to fields and strains, for 1 phase, in our DFT code (96 atoms): 444 s on 16 vCPUs (Intel Xeon).", "HSE06 relaxations and responses to fields and strains, for 1 phase, in our DFT code (96 atoms): 7,032 s on 16 vCPUs (Intel Xeon)."]}